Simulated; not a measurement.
{"formula": "Pb2ZrTiO6", "space_group": "P4mm", "property": "surface energy and band edges", "of": {"face": "(1 0 1)", "terminations": ["Pb, with 2 O at 0.33 Å and Zr at 1.51 Å beneath it as cut", "O, with Ti at 1.38 Å beneath it as cut"]}, "method": {"name": "r²SCAN on a slab", "program": "dft"}, "notes": ["The cut isn't flat, but goes round some atoms.", "The cut breaks 12.5 Pb–O (2.52 to 2.86 Å), 5.0 Ti–O (1.97 Å) and 2.5 Zr–O (2.35 Å) bonds per nm², besides 12.5 Pb–O (2.90 Å) contacts, for the two new faces together.", "The slab's two sides differ, so its energy and stress are their means, and any pair of numbers is in the order of the terminations.", "The slab is bare and stoichiometric. A learned potential (PET-OMat) chose its cut.", "The values leave out spin–orbit coupling.", "The remaining notes are on the crystal's structure and ground state.", "The gap in r²SCAN is typically 20 to 30% too narrow, by our tests.", "With spin–orbit coupling a gap in r²SCAN is usually too narrow, so it needn't be nearer the real one than the gap without."], "caution": "Some of these results are doubtful; see the notes after them.", "values": {"mean_surface_energy_J_per_m2": null, "ionisation_energy_eV": null, "electron_affinity_eV": null}, "structure": {"cell": {"a": 5.646, "c": 4.324}, "sites": [["Pb", "2c", 0.5, 0, 0], ["Zr", "1a", 0, 0, 0.4384], ["Ti", "1b", 0.5, 0.5, 0.4486], ["O", "1a", 0, 0, 0.8948], ["O", "1b", 0.5, 0.5, 0.8516], ["O", "4d", 0.2584, 0.2584, 0.3537]], "relaxed_in": "r²SCAN", "starting_structure": "a calculated one from the Materials Project", "slab": {"atoms": 60, "thickness_A": 20.6, "surface_cell": {"a": 5.65, "b": 7.11, "gamma": 90.0}}}, "ground_state": {"method": "r²SCAN", "program": "dft", "energy_above_hull_meV_per_atom": 21, "magnetic_order": "none"}, "notes_on_the_results": {"notes": ["As cut, the slab has an electric field inside, from a polar cut or from charge that passes between its sides, and it wasn't relaxed. Another termination of this face needn't have one. Such a field tilts a slab's levels, and makes its energy depend on its thickness. So its figures are unreliable, and none is given as a value."], "on_the_method": {"known_error": "None applies, since it gives no value."}}, "run_times": {"this_property": ["The learned potential PET-OMat, first guess at the structure, which DFT may not use (10 atoms): 10 s on 4 vCPUs (AMD EPYC).", "The learned potential PET-OMat, screening and relaxations of candidate slabs, 5 runs (at most 128 atoms): from 59 s (1 face) to 7.1 min (12 faces) on 16 vCPUs, summing to 16 min.", "r²SCAN single point, 14 runs: from 13 s (30 atoms, 15 k-points, cell with vacuum) to 5.2 min (120 atoms, 35 k-points, cell with vacuum) on 16 vCPUs (AMD EPYC), summing to 19 min.", "r²SCAN single point, 8 runs: from 10 s (10 atoms, 105 k-points) to 40 s (30 atoms, 15 k-points, cell with vacuum) on 4 vCPUs, summing to 3.1 min.", "r²SCAN relaxation in a fixed cell, 5 runs (cell with vacuum): from 22 s (30 atoms, 12 k-points, 7 steps) to 3.2 min (140 atoms, 4 k-points, 11 steps) on 16 vCPUs (AMD EPYC), summing to 7.2 min.", "r²SCAN relaxation in a fixed cell (30 atoms, 12 k-points, cell with vacuum, 8 steps): 44 s on 4 vCPUs (AMD EPYC 9R05).", "r²SCAN single point with band energies, 3 runs (cell with vacuum): from 49 s (50 atoms, 15 k-points, bands at 26 k-points) to 4.3 min (140 atoms, 6 k-points, bands at 17 k-points) on 16 vCPUs (AMD EPYC), summing to 6.1 min.", "r²SCAN single point with band energies, 2 runs (10 atoms, bands at 1 k-point): 7 s (54 k-points) and 8 s (64 k-points) on 4 vCPUs (AMD EPYC).", "HSE06 single point with band energies (10 atoms, 64 k-points, bands at 2 k-points): 11 s on 16 vCPUs (AMD EPYC).", "HSE06 single point, 2 runs (30 atoms, 6 k-points, cell with vacuum): 3.7 to 3.9 min each on 16 vCPUs (AMD EPYC).", "Together these used 15 vCPU-hours.", "These runs were for 6 cuts of its faces together."]}}